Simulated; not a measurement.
{"material": "In₀.₂₅Ga₀.₇₅N/In₀.₀₆₂₅Al₀.₉₃₇₅N on GaN(0001)", "family": "junctions of wurtzite nitrides and oxides", "design": {"substrate": "GaN", "face": "0001", "first": "In0.25Ga0.75N", "second": "In0.0625Al0.9375N"}, "junction": "In₀.₂₅Ga₀.₇₅N/In₀.₀₆₂₅Al₀.₉₃₇₅N on GaN(0001)", "substrate": "GaN", "face": "0001", "method": "VASP. Each layer is strained to the substrate's lattice and relaxed in r²SCAN+rVV10. Its band edges are HSE06's, plus the shift that spin–orbit coupling gives the valence edge in r²SCAN. A superlattice of the two, relaxed in r²SCAN, lines them up. An alloy's conduction edge is the centre of its lowest unfolded valley.", "check_against_measurements": {"summary": "Against ten measured wurtzite junctions, all with GaN or ZnO as one side, changes in the barrier for holes were worse than predicting none. That comes from ScAlN on GaN, which missed a second-hand value (Jin et al., 2020, as quoted by Lonergan et al., 2026) by 0.79 eV. Our DFT code gives the same barrier within 0.01, and the cause is unchecked. Scandium was left out of these rules after that was seen. The other nine missed by 0.07 on average, where their measured barriers average only 0.11 and none is over 0.25, so they miss the bar too. Of four barriers for electrons, two came out at about half the measured value, and one at over twice it. Larger barriers are unchecked, and the gaps weren't scored.", "properties": {"barrier for electrons": {"bar": "missed, with only four measured junctions against the six needed, which were 0.18 eV off on barriers that average 0.33", "least_change_taken_as_resolved": "0.35 eV"}, "barrier for holes": {"bar": "missed, with an error in a change of 0.25 eV, or 0.09 without one junction with scandium, where predicting no change has 0.17 and the bar is half of that", "least_change_taken_as_resolved": "0.35 eV"}}, "failed": {"barrier for holes, counting one junction with scandium, which was then left out of the family": "an error in a change of 0.25 eV, against a bar of 0.09 and 0.17 for predicting no change"}}, "limits": "The atoms are at rest and the interfaces abrupt. Each layer is taken as coherent and uniform, whether or not it could be grown so. This method's gaps are mostly too small, by up to about 0.3 eV in cubic III–V compounds, 0.5 in cubic II–VI ones and 0.9 in ZnO, so it can close a narrow gap that is really open. On this polar face the layers' polarisation gives them fields. The barriers are the steps at the interfaces, without those. An alloy's small cell can split its top valence bands without any strain, which lifts its valence edge. The small cell also mixes the valleys, so the conduction edge can lie 0.3 eV above the cell's lowest level, and is then uncertain by about 0.1. The line-up is the mean over two cuts of the alloy's cell, of which the first is shown.", "definition": "A barrier is the step in energy that a carrier meets in passing from the first layer into the second, as the mean of the superlattice's two interfaces. For electrons it is the second layer's conduction edge less the first's, and for holes the first layer's valence edge less the second's.", "barriers_eV": {"HSE06": {"electrons": 1.642, "holes": 0.785}, "HSE06 with spin–orbit coupling": {"electrons": 1.642, "holes": 0.781}}, "alignment_as_calculated": "of type I, with both carriers in the first layer", "fields_along_0001_in_the_superlattices_layers_MV_per_cm": [-6.7, 8.1], "first_layer": {"material": "In0.25Ga0.75N", "cell": "one special quasirandom structure of 32 atoms", "unstrained_a_by_Vegards_law_A": 3.272, "mean_strain_in_plane_percent": -2.75, "strain_along_growth_axis_percent": 1.76, "mean_tensile_stress_in_plane_GPa": -11.3, "mean_bond_lengths_A": {"Ga–N": 1.941, "In–N": 2.091}, "band_gap_eV": {"HSE06": 2.291, "HSE06 with spin–orbit coupling": 2.295}, "HSE06_valleys_above_conduction_edge_eV": {"Γ": [0.0], "U": [2.46, 2.48, 2.5], "K": [3.32], "M": [3.79, 3.77, 3.75]}, "r2SCAN_splitting_of_top_two_valence_bands_by_strain_and_the_cells_low_symmetry_eV": 0.06, "structure_before_relaxing": {"cell_A": [[6.364, 0.0, 0.0], [-3.182, 5.511, 0.0], [0.0, 0.0, 10.807]], "symbols": ["In", "N", "Ga", "N", "Ga", "N", "Ga", "N", "Ga", "N", "In", "N", "Ga", "N", "Ga", "N", "Ga", "N", "Ga", "N", "In", "N", "Ga", "N", "Ga", "N", "Ga", "N", "In", "N", "Ga", "N"], "positions_A": [[0.0, 1.837, 1.351], [0.0, 1.837, 3.377], [1.591, 0.919, 4.053], [1.591, 0.919, 0.675], [0.0, 1.837, 6.755], [0.0, 1.837, 8.781], [1.591, 0.919, 9.456], [1.591, 0.919, 6.079], [-1.591, 4.593, 1.351], [-1.591, 4.593, 3.377], [0.0, 3.674, 4.053], [0.0, 3.674, 0.675], [-1.591, 4.593, 6.755], [-1.591, 4.593, 8.781], [0.0, 3.674, 9.456], [0.0, 3.674, 6.079], [3.182, 1.837, 1.351], [3.182, 1.837, 3.377], [4.773, 0.919, 4.053], [4.773, 0.919, 0.675], [3.182, 1.837, 6.755], [3.182, 1.837, 8.781], [4.773, 0.919, 9.456], [4.773, 0.919, 6.079], [1.591, 4.593, 1.351], [1.591, 4.593, 3.377], [3.182, 3.674, 4.053], [3.182, 3.674, 0.675], [1.591, 4.593, 6.755], [1.591, 4.593, 8.781], [3.182, 3.674, 9.456], [3.182, 3.674, 6.079]]}, "structure_after_relaxing": {"cell_A": [[6.364, 0.0, 0.0], [-3.182, 5.511, 0.0], [0.0, 0.0, 10.816]], "symbols": ["In", "N", "Ga", "N", "Ga", "N", "Ga", "N", "Ga", "N", "In", "N", "Ga", "N", "Ga", "N", "Ga", "N", "Ga", "N", "In", "N", "Ga", "N", "Ga", "N", "Ga", "N", "In", "N", "Ga", "N"], "positions_A": [[0.011, 1.839, 1.371], [0.015, 1.752, 3.454], [1.587, 0.896, 4.066], [1.681, 0.868, 0.589], [-0.005, 1.801, 6.788], [-0.013, 1.817, 8.795], [1.587, 0.901, 9.476], [1.512, 0.854, 6.037], [-1.591, 4.611, 1.321], [-1.661, 4.658, 3.257], [-0.009, 3.709, 4.134], [-0.014, 3.78, 0.599], [-1.618, 4.591, 6.794], [-1.625, 4.585, 8.777], [-0.028, 3.674, 9.468], [-0.079, 3.624, 6.241], [3.17, 1.821, 1.355], [3.172, 1.826, 3.349], [4.78, 0.911, 4.021], [4.679, 0.882, 0.64], [3.192, 1.852, 6.786], [3.179, 1.849, 8.911], [4.761, 0.922, 9.535], [4.866, 0.959, 5.95], [1.581, 4.603, 1.314], [1.665, 4.644, 3.268], [3.195, 3.693, 3.955], [3.185, 3.666, 0.703], [1.65, 4.601, 6.854], [1.603, 4.588, 8.963], [3.192, 3.671, 9.57], [3.291, 3.734, 5.893]]}}, "second_layer": {"material": "In0.0625Al0.9375N", "cell": "one special quasirandom structure of 32 atoms", "unstrained_a_by_Vegards_law_A": 3.129, "mean_strain_in_plane_percent": 1.69, "strain_along_growth_axis_percent": -0.89, "mean_tensile_stress_in_plane_GPa": 7.5, "mean_bond_lengths_A": {"Al–N": 1.911, "In–N": 2.098}, "band_gap_eV": {"HSE06": 4.718, "HSE06 with spin–orbit coupling": 4.718}, "HSE06_valleys_above_conduction_edge_eV": {"Γ": [0.0], "U": [1.27, 1.27, 1.27], "K": [1.58], "M": [1.94, 1.94, 1.94]}, "r2SCAN_splitting_of_top_two_valence_bands_by_strain_and_the_cells_low_symmetry_eV": 0.14, "structure_before_relaxing": {"cell_A": [[6.364, 0.0, 0.0], [-3.182, 5.511, 0.0], [0.0, 0.0, 9.933]], "symbols": ["In", "N", "Al", "N", "Al", "N", "Al", "N", "Al", "N", "Al", "N", "Al", "N", "Al", "N", "Al", "N", "Al", "N", "Al", "N", "Al", "N", "Al", "N", "Al", "N", "Al", "N", "Al", "N"], "positions_A": [[0.0, 1.837, 1.242], [0.0, 1.837, 3.104], [1.591, 0.919, 3.725], [1.591, 0.919, 0.621], [0.0, 1.837, 6.208], [0.0, 1.837, 8.071], [1.591, 0.919, 8.692], [1.591, 0.919, 5.588], [-1.591, 4.593, 1.242], [-1.591, 4.593, 3.104], [0.0, 3.674, 3.725], [0.0, 3.674, 0.621], [-1.591, 4.593, 6.208], [-1.591, 4.593, 8.071], [0.0, 3.674, 8.692], [0.0, 3.674, 5.588], [3.182, 1.837, 1.242], [3.182, 1.837, 3.104], [4.773, 0.919, 3.725], [4.773, 0.919, 0.621], [3.182, 1.837, 6.208], [3.182, 1.837, 8.071], [4.773, 0.919, 8.692], [4.773, 0.919, 5.588], [1.591, 4.593, 1.242], [1.591, 4.593, 3.104], [3.182, 3.674, 3.725], [3.182, 3.674, 0.621], [1.591, 4.593, 6.208], [1.591, 4.593, 8.071], [3.182, 3.674, 8.692], [3.182, 3.674, 5.588]]}, "structure_after_relaxing": {"cell_A": [[6.364, 0.0, 0.0], [-3.182, 5.511, 0.0], [0.0, 0.0, 9.945]], "symbols": ["In", "N", "Al", "N", "Al", "N", "Al", "N", "Al", "N", "Al", "N", "Al", "N", "Al", "N", "Al", "N", "Al", "N", "Al", "N", "Al", "N", "Al", "N", "Al", "N", "Al", "N", "Al", "N"], "positions_A": [[-0.0, 1.837, 1.216], [-0.0, 1.837, 3.35], [1.608, 0.909, 3.757], [1.719, 0.845, 0.572], [-0.0, 1.837, 6.182], [-0.0, 1.837, 8.109], [1.61, 0.907, 8.631], [1.604, 0.911, 5.653], [-1.579, 4.6, 1.208], [-1.586, 4.596, 3.134], [-0.0, 3.694, 3.757], [0.0, 3.822, 0.572], [-1.6, 4.588, 6.194], [-1.604, 4.585, 8.084], [0.0, 3.697, 8.631], [-0.0, 3.689, 5.653], [3.182, 1.823, 1.208], [3.182, 1.831, 3.134], [4.756, 0.909, 3.757], [4.645, 0.845, 0.572], [3.182, 1.847, 6.194], [3.182, 1.853, 8.084], [4.754, 0.907, 8.631], [4.76, 0.911, 5.653], [1.579, 4.6, 1.208], [1.586, 4.596, 3.134], [3.182, 3.674, 3.692], [3.182, 3.674, 0.655], [1.6, 4.588, 6.194], [1.604, 4.585, 8.084], [3.182, 3.674, 8.674], [3.182, 3.674, 5.6]]}}, "superlattice_before_relaxing": {"cell_A": [[6.364, 0.0, 0.0], [-3.182, 5.511, 0.0], [0.0, 0.0, 31.141]], "symbols": ["In", "N", "Ga", "N", "Ga", "N", "Ga", "N", "Ga", "N", "In", "N", "Ga", "N", "Ga", "N", "Ga", "N", "Ga", "N", "In", "N", "Ga", "N", "Ga", "N", "Ga", "N", "In", "N", "Ga", "N", "In", "N", "Ga", "N", "Ga", "N", "In", "N", "Ga", "N", "Ga", "N", "Ga", "N", "Ga", "N", "In", "N", "Al", "N", "Al", "N", "Al", "N", "Al", "N", "Al", "N", "Al", "N", "Al", "N", "Al", "N", "Al", "N", "Al", "N", "Al", "N", "Al", "N", "Al", "N", "Al", "N", "Al", "N", "In", "N", "Al", "N", "Al", "N", "Al", "N", "Al", "N", "Al", "N", "Al", "N", "Al", "N"], "positions_A": [[0.011, 1.839, 1.371], [0.015, 1.752, 3.454], [1.587, 0.896, 4.066], [1.681, 0.868, 0.589], [-0.005, 1.801, 6.788], [-0.013, 1.817, 8.795], [1.587, 0.901, 9.476], [1.512, 0.854, 6.037], [-1.591, 4.611, 1.321], [-1.661, 4.658, 3.257], [-0.009, 3.709, 4.134], [-0.014, 3.78, 0.599], [-1.618, 4.591, 6.794], [-1.625, 4.585, 8.777], [-0.028, 3.674, 9.468], [-0.079, 3.624, 6.241], [3.17, 1.821, 1.355], [3.172, 1.826, 3.349], [4.78, 0.911, 4.021], [4.679, 0.882, 0.64], [3.192, 1.852, 6.786], [3.179, 1.849, 8.911], [4.761, 0.922, 9.535], [4.866, 0.959, 5.95], [1.581, 4.603, 1.314], [1.665, 4.644, 3.268], [3.195, 3.693, 3.955], [3.185, 3.666, 0.703], [1.65, 4.601, 6.854], [1.603, 4.588, 8.963], [3.192, 3.671, 9.57], [3.291, 3.734, 5.893], [0.011, 1.839, 12.187], [0.015, 1.752, 14.27], [1.587, 0.896, 14.882], [1.681, 0.868, 11.405], [-1.591, 4.611, 12.136], [-1.661, 4.658, 14.072], [-0.009, 3.709, 14.949], [-0.014, 3.78, 11.415], [3.17, 1.821, 12.17], [3.172, 1.826, 14.164], [4.78, 0.911, 14.837], [4.679, 0.882, 11.455], [1.581, 4.603, 12.129], [1.665, 4.644, 14.083], [3.195, 3.693, 14.771], [3.185, 3.666, 11.519], [-0.0, 1.837, 17.44], [-0.0, 1.837, 19.573], [1.608, 0.909, 19.98], [1.719, 0.845, 16.796], [-0.0, 1.837, 22.406], [-0.0, 1.837, 24.332], [1.61, 0.907, 24.854], [1.604, 0.911, 21.876], [-1.579, 4.6, 17.431], [-1.586, 4.596, 19.358], [-0.0, 3.694, 19.98], [-0.0, 3.822, 16.796], [-1.6, 4.588, 22.417], [-1.604, 4.585, 24.307], [-0.0, 3.697, 24.854], [-0.0, 3.689, 21.876], [3.182, 1.823, 17.431], [3.182, 1.831, 19.358], [4.756, 0.909, 19.98], [4.645, 0.845, 16.796], [3.182, 1.847, 22.417], [3.182, 1.853, 24.307], [4.754, 0.907, 24.854], [4.76, 0.911, 21.876], [1.579, 4.6, 17.431], [1.586, 4.596, 19.358], [3.182, 3.674, 19.916], [3.182, 3.674, 16.878], [1.6, 4.588, 22.417], [1.604, 4.585, 24.307], [3.182, 3.674, 24.897], [3.182, 3.674, 21.823], [-0.0, 1.837, 27.385], [-0.0, 1.837, 29.518], [1.608, 0.909, 29.925], [1.719, 0.845, 26.741], [-1.579, 4.6, 27.376], [-1.586, 4.596, 29.303], [-0.0, 3.694, 29.925], [-0.0, 3.822, 26.741], [3.182, 1.823, 27.376], [3.182, 1.831, 29.303], [4.756, 0.909, 29.925], [4.645, 0.845, 26.741], [1.579, 4.6, 27.376], [1.586, 4.596, 29.303], [3.182, 3.674, 29.861], [3.182, 3.674, 26.823]]}, "superlattice_after_relaxing": {"cell_A": [[6.364, 0.0, 0.0], [-3.182, 5.511, 0.0], [0.0, 0.0, 31.141]], "symbols": ["In", "N", "Ga", "N", "Ga", "N", "Ga", "N", "Ga", "N", "In", "N", "Ga", "N", "Ga", "N", "Ga", "N", "Ga", "N", "In", "N", "Ga", "N", "Ga", "N", "Ga", "N", "In", "N", "Ga", "N", "In", "N", "Ga", "N", "Ga", "N", "In", "N", "Ga", "N", "Ga", "N", "Ga", "N", "Ga", "N", "In", "N", "Al", "N", "Al", "N", "Al", "N", "Al", "N", "Al", "N", "Al", "N", "Al", "N", "Al", "N", "Al", "N", "Al", "N", "Al", "N", "Al", "N", "Al", "N", "Al", "N", "Al", "N", "In", "N", "Al", "N", "Al", "N", "Al", "N", "Al", "N", "Al", "N", "Al", "N", "Al", "N"], "positions_A": [[0.014, 1.841, 1.334], [0.022, 1.756, 3.441], [1.591, 0.902, 4.053], [1.717, 0.875, 0.636], [0.0, 1.804, 6.774], [-0.013, 1.812, 8.797], [1.582, 0.896, 9.467], [1.512, 0.854, 6.039], [-1.588, 4.617, 1.333], [-1.661, 4.659, 3.277], [-0.001, 3.708, 4.115], [0.01, 3.812, 0.659], [-1.613, 4.593, 6.783], [-1.621, 4.581, 8.78], [-0.031, 3.663, 9.46], [-0.077, 3.624, 6.236], [3.187, 1.841, 1.374], [3.184, 1.837, 3.374], [4.793, 0.921, 4.019], [4.667, 0.874, 0.648], [3.192, 1.847, 6.776], [3.176, 1.837, 8.912], [4.762, 0.917, 9.516], [4.871, 0.963, 5.958], [1.606, 4.613, 1.345], [1.683, 4.65, 3.301], [3.205, 3.697, 3.973], [3.19, 3.675, 0.668], [1.645, 4.603, 6.842], [1.595, 4.582, 8.963], [3.19, 3.664, 9.537], [3.292, 3.734, 5.917], [-0.002, 1.819, 12.2], [-0.01, 1.729, 14.318], [1.614, 0.885, 14.826], [1.668, 0.858, 11.411], [-1.61, 4.593, 12.111], [-1.704, 4.641, 14.058], [-0.01, 3.731, 14.856], [-0.023, 3.759, 11.426], [3.166, 1.821, 12.13], [3.166, 1.836, 14.122], [4.726, 0.883, 14.813], [4.676, 0.874, 11.446], [1.584, 4.59, 12.087], [1.679, 4.637, 14.044], [3.168, 3.677, 14.793], [3.178, 3.656, 11.488], [-0.01, 1.782, 17.438], [-0.003, 1.834, 19.561], [1.602, 0.915, 19.995], [1.727, 0.814, 16.773], [-0.0, 1.844, 22.419], [0.002, 1.844, 24.326], [1.611, 0.914, 24.869], [1.604, 0.918, 21.873], [-1.603, 4.59, 17.469], [-1.607, 4.604, 19.369], [-0.003, 3.695, 19.971], [-0.007, 3.807, 16.962], [-1.596, 4.592, 22.426], [-1.6, 4.592, 24.301], [0.002, 3.702, 24.87], [-0.001, 3.692, 21.859], [3.175, 1.814, 17.419], [3.179, 1.834, 19.337], [4.757, 0.915, 19.996], [4.62, 0.813, 16.765], [3.181, 1.848, 22.435], [3.184, 1.856, 24.307], [4.757, 0.913, 24.868], [4.758, 0.918, 21.873], [1.588, 4.59, 17.468], [1.6, 4.604, 19.368], [3.179, 3.674, 19.945], [3.174, 3.665, 16.826], [1.595, 4.592, 22.426], [1.604, 4.591, 24.3], [3.184, 3.681, 24.902], [3.181, 3.674, 21.83], [0.003, 1.846, 27.417], [0.006, 1.849, 29.54], [1.636, 0.913, 29.919], [1.719, 0.854, 26.739], [-1.578, 4.606, 27.382], [-1.587, 4.601, 29.29], [0.008, 3.725, 29.931], [0.004, 3.828, 26.739], [3.187, 1.836, 27.375], [3.19, 1.851, 29.28], [4.742, 0.912, 29.926], [4.653, 0.853, 26.737], [1.587, 4.607, 27.382], [1.6, 4.602, 29.29], [3.188, 3.68, 29.887], [3.186, 3.684, 26.805]]}, "run_times": ["r²SCAN+rVV10 relaxation of a strained layer in VASP, 2 runs (32 atoms): 1,321 to 1,877 s each on 16 vCPUs (Intel Xeon).", "r²SCAN and HSE06 levels of a strained layer in VASP, 2 runs (32 atoms): 940 to 3,536 s each on 16 vCPUs (AMD EPYC).", "r²SCAN levels of a strained layer, without and with spin–orbit coupling, in VASP, 2 runs (32 atoms): 474 to 1,891 s each on 16 vCPUs (AMD EPYC).", "r²SCAN relaxation of the superlattice in VASP, 3 runs (96 atoms): 1,837 to 4,454 s each on 60 vCPUs (AMD EPYC, Intel Xeon)."]}